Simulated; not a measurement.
{"series": "Capture at the levels of Zn_Si in 3C-SiC", "what_changes": "the charge", "about": "These values are gathered from the members' own records, and the series may have further members that aren't given here. A pair of members is compared in the methods that have both. The methods disagree on it if two put it in opposite orders, each by more than any stated margin, and it's otherwise too close to tell if one is within that margin. Signs are counted likewise. A percentage is null where the mean size is within the margin. Agreement between methods doesn't show that they're right.", "quantities": [{"quantity": "the level above the valence band, in eV", "methods_and_checks": ["DFT, in supercells of 120 to 224 sites, with the screened hybrid HSE06, r²SCAN with 1/ε∞ of exact exchange (DD-r²SCAN), the middle-range hybrid HISS and plain r²SCAN. Each has its own band edges and its own curves, along the line between the two charges' minima. A small v is a vacancy. HSE06's levels passed their lab check, missing 55 measured ones, mostly in Si, Ge and GaN, by 0.13 eV on average (10% of the gap), while HISS's and r²SCAN's failed it. HSE06's differences within a host missed by 0.14 eV, nearly their own mean size, its only three in oxides were about 0.4 eV too shallow, and no gate oxide or silicon nitride was checked."], "members": [{"member": "(+1/0)", "note": "Its own record has further notes.", "HSE06": 0.35, "DD-r²SCAN": 0.49, "HISS": 0.54, "r²SCAN": 0.11}, {"member": "(0/-1)", "note": "Its own record has further notes.", "HSE06": 0.8, "DD-r²SCAN": 0.95, "HISS": 1.01}, {"member": "(-1/-2)", "HSE06": 1.33, "DD-r²SCAN": 1.5, "HISS": 1.61, "r²SCAN": 1.05}]}, {"quantity": "the mean of the two charges' relaxation energies, in eV", "methods_and_checks": ["DFT, in supercells of 120 to 224 sites, with the screened hybrid HSE06, r²SCAN with 1/ε∞ of exact exchange (DD-r²SCAN), the middle-range hybrid HISS and plain r²SCAN. Each has its own band edges and its own curves, along the line between the two charges' minima. A small v is a vacancy. These missed their lab check: 20 in HSE06, mostly in GaN, were too large by 0.17 eV on average (53% of their mean), as an offset and not a factor, though changes within a host were good to 28%."], "members": [{"member": "(+1/0)", "note": "Its own record has further notes.", "HSE06": 0.31, "HISS": 0.41, "r²SCAN": 0.2}, {"member": "(0/-1)", "note": "Its own record has further notes. r²SCAN's rests on an extended curve.", "HSE06": 0.31, "HISS": 0.42, "r²SCAN": 0.21}, {"member": "(-1/-2)", "note": "r²SCAN's rests on an extended curve.", "HSE06": 0.37, "DD-r²SCAN": 0.4, "HISS": 0.49, "r²SCAN": 0.31}]}, {"quantity": "the classical barrier to capturing an electron, in eV, where the level is in the gap and the curves give one under 2.5", "methods_and_checks": ["DFT, in supercells of 120 to 224 sites, with the screened hybrid HSE06, r²SCAN with 1/ε∞ of exact exchange (DD-r²SCAN), the middle-range hybrid HISS and plain r²SCAN. Each has its own band edges and its own curves, along the line between the two charges' minima. A small v is a vacancy. These missed their lab check: half of 16 in HSE06 were 0.12 to 2.3 eV where the measured activation energy is under 0.09, so a high one doesn't show that the real capture is slow."], "members": [{"member": "(+1/0)", "note": "Its own record has further notes. HSE06's, DD-r²SCAN's and HISS's rest on an extended curve."}, {"member": "(0/-1)", "note": "Its own record has further notes. HSE06's is 0.9 to 1.8, by where the extension begins. DD-r²SCAN's, HISS's and r²SCAN's rest on an extended curve. In HSE06 the range of the electron's barrier includes an extension from a point at which two orbitals seem to mix, which tends to be too high."}, {"member": "(-1/-2)", "r²SCAN": 0.08}]}, {"quantity": "the classical barrier to capturing a hole, in eV, where the level is in the gap and the curves give one under 2.5", "methods_and_checks": ["DFT, in supercells of 120 to 224 sites, with the screened hybrid HSE06, r²SCAN with 1/ε∞ of exact exchange (DD-r²SCAN), the middle-range hybrid HISS and plain r²SCAN. Each has its own band edges and its own curves, along the line between the two charges' minima. A small v is a vacancy. These missed their lab check: half of 16 in HSE06 were 0.12 to 2.3 eV where the measured activation energy is under 0.09, so a high one doesn't show that the real capture is slow."], "members": [{"member": "(+1/0)", "note": "Its own record has further notes. HSE06's, DD-r²SCAN's and HISS's rest on an extended curve.", "HSE06": 0.0, "DD-r²SCAN": 0.03, "HISS": 0.02, "r²SCAN": 0.01}, {"member": "(0/-1)", "note": "Its own record has further notes. HSE06's, DD-r²SCAN's, HISS's and r²SCAN's rest on an extended curve."}, {"member": "(-1/-2)", "note": "HSE06's, DD-r²SCAN's, HISS's and r²SCAN's rest on an extended curve."}]}]}